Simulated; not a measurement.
{"formula": "BaIr2O6", "space_group": "R3", "property": "altermagnetism and spin splitting", "method": {"name": "r²SCAN", "program": "dft", "known_error": "Its classing of a given order agreed with a second analysis for all 137 antiferromagnets in our tests, so it is as sure as the calculated order and structure."}, "notes": ["These values belong to the calculated collinear order, which may well not be the real one, and another order would have others.", "The values leave out spin–orbit coupling.", "The remaining notes are on the crystal's structure and ground state.", "Without a U, r²SCAN can turn an insulating oxide or halide with moments into a metal.", "The magnetic orders were compared without spin–orbit coupling, which is strong on Ir, and can change which is lowest.", "r²SCAN can give a metal moments that are too large, or that the real one lacks, and can choose the wrong order."], "caution": "The crystal's structure or ground state is in some doubt; see the notes after the results.", "values": {"is_altermagnet": false, "largest_spin_moment_within_a_sphere_μB": 0.47}, "structure": {"cell": {"a": 13.362, "c": 8.107}, "sites": [["Ba", "9b", 0.089, 0.5469, 0], ["Ir", "9b", 0.0569, 0.6059, 0.5564], ["Ir", "9b", 0.1168, 0.389, 0.6781], ["O", "9b", 0.0018, 0.6401, 0.7638], ["O", "9b", 0.0065, 0.3491, 0.1586], ["O", "9b", 0.0783, 0.2079, 0.0207], ["O", "9b", 0.0876, 0.5448, 0.3555], ["O", "9b", 0.1973, 0.7504, 0.5379], ["O", "9b", 0.2116, 0.7871, 0.8811]], "relaxed_in": "r²SCAN", "starting_structure": "a calculated one from the Materials Project"}, "ground_state": {"method": "r²SCAN", "program": "dft", "energy_above_hull_meV_per_atom": 44, "magnetic_order": "antiferromagnetic"}, "notes_on_the_results": {"notes": ["In the calculated order, spins are opposed in all of the Ir1–Ir1 pairs at 3.59 Å. An element's sites are numbered as they come in the structure. The real crystal's pattern can be another.", "It isn't an altermagnet, since a translation takes one spin's atoms to the other's, which makes the two spins' bands the same at every k-point. None of the orders that were searched is one.", "The remaining notes are on the crystal's structure and ground state.", "Another structure of this formula, one from OQMD in space group P-31m, lies 23 meV per atom below the crystal.", "Spin–orbit coupling takes the ground state's density of states at the Fermi level from 0.29 to 0.44 per eV per atom.", "By the formula's charges, its Ir has four 5d electrons, and in an octahedron spin–orbit coupling usually leaves such an ion with no moment (J = 0). So the real crystal may well have no moments on Ir, and no order of them. In our tests K₂OsBr₆ and Ba₂YIrO₆ kept their moments even with the coupling, though both are really non-magnetic (Warzanowski et al., doi:10.1103/PhysRevB.108.125120, 2023; and Hammerath et al., arXiv:1707.06027, 2017).", "Spin–orbit coupling takes the ground state's largest spin moment from 0.44 to 0.28 μB."]}}